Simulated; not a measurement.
{"formula": "Cs3SbBr6", "space_group": "P4_2/m", "property": "Mössbauer parameters", "of": {"nucleus": "121Sb"}, "method": {"name": "r²SCAN+rVV10", "program": "dft", "known_error": "In our tests its isomer shifts missed 16 measured ones by 0.5 mm/s on average, and its quadrupole couplings missed 83 measured ones of various elements, three of them Sb's, by 10% in the median."}, "notes": ["The parameters are for atoms at rest. Velocities are for the γ ray of 37.13 keV. The coupling is eQVzz, for the ground level's tabulated quadrupole moment Q of −543 mb (Stone, IAEA, INDC(NDS)-0833, 2021).", "The isomer shift is against InSb, from the density at the nucleus by a straight line that is fitted to the measured shifts of 16 sites. In our tests that line put InSb itself at +0.47 mm/s, and not at zero. How well it ranks similar crystals hasn't been tested.", "Spin–orbit coupling is left out, which can move the gradients at and beside Sb. In our tests it moved some heavy elements' by next to nothing, and Bi's in Bi₂Se₃ by over half.", "The remaining notes are on the crystal's structure and ground state.", "The gap of a halide in r²SCAN+rVV10 is typically 25 to 35% too narrow, by our tests.", "With spin–orbit coupling a gap in r²SCAN+rVV10 is usually too narrow, so it needn't be nearer the real one than the gap without."], "caution": "The crystal's structure or ground state is in some doubt; see the notes after the results.", "structure": {"cell": {"a": 9.746, "c": 7.948}, "sites": [["Cs", "2a", 0, 0, 0], ["Cs", "4j", 0.4075, 0.2353, 0], ["Sb", "2c", 0, 0.5, 0], ["Br", "4j", 0.2759, 0.5798, 0], ["Br", "8k", 0.0674, 0.3051, 0.2488]], "relaxed_in": "r²SCAN+rVV10", "starting_structure": "a guess, made by putting other elements into another crystal's structure, and relaxing or resizing it with learned potentials"}, "values": {"sites": {"Sb": {"isomer_shift_mm_per_s": -9.83, "quadrupole_coupling_mm_per_s": 0.98, "Vzz_1e21_V_per_m2": -2.23, "asymmetry": 0.06, "Vzz_axis": "at right angles to c (towards a neighbouring Br)"}}}, "ground_state": {"method": "r²SCAN+rVV10", "program": "dft", "energy_above_hull_meV_per_atom": 0, "magnetic_order": "none"}, "notes_on_the_results": {"notes": ["By Löwdin's projections, Sb's valence shell holds 1.96 s and 2.10 p electrons, of which the p orbital along the axis of Vzz holds 0.71 electrons, and the two across it 0.70 each on average. These counts move charge from anions to cations, so they compare only between sites with like neighbours, and to about 0.03 electron. In our tests an imbalance of under 0.2 electron followed the gradient poorly. In a few test crystals an s electron was worth about −19 mm/s of shift, and a p electron +1.", "The remaining notes are on the crystal's structure and ground state.", "Learned potentials relaxed some other structures of this formula and put them higher, and DFT didn't calculate them, so one may still be lower."]}, "run_times": {"this_property": ["r²SCAN+rVV10 single point with electric field gradients (20 atoms, 54 k-points): 11 s on 16 vCPUs (Intel Xeon).", "r²SCAN+rVV10 single point (20 atoms, 54 k-points): 11 s on 16 vCPUs (AMD EPYC).", "Together these used 5.9 vCPU-minutes."]}}